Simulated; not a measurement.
{"formula": "Mg14ZrAl", "space_group": "P-6m2", "property": "plasma frequency and Fermi velocity", "method": {"name": "r²SCAN", "program": "The DFT code and BoltzTraP2 26.3.1", "known_error": "In our tests on 28 metals, its plasma frequencies missed the measured ones by 13% in the median and were mostly too high, most of all in the magnets Fe and FeSn, at 1.7 and 2.6 times the measured."}, "notes": ["BoltzTraP2 interpolated the bands from 850 irreducible k-points. The sums over the Fermi surface are at 300 K, without spin–orbit coupling. The plasma frequency is Drude's, unscreened. All electrons are taken to have one mean free path λ, which isn't calculated. Correlations that make electrons heavier are left out.", "These are the figures of the magnetic order that is given, and can change much with that order."], "caution": "The crystal's structure or ground state is in some doubt; see the notes after the results.", "structure": {"cell": {"a": 6.331, "c": 10.152}, "sites": [["Mg", "2g", 0, 0, 0.2412], ["Mg", "3j", 0.8286, 0.1714, 0], ["Mg", "3k", 0.8354, 0.1646, 0.5], ["Mg", "6n", 0.495, 0.505, 0.2541], ["Zr", "1c", "1/3", "2/3", 0], ["Al", "1d", "1/3", "2/3", 0.5]], "relaxed_in": "r²SCAN", "starting_structure": "a calculated one from the Alexandria database"}, "values": {"plasma_frequency_eV": 4.12, "rms_fermi_velocity_1e5_m_per_s": 6.37, "resistivity_times_mean_free_path_1e-16_ohm_m2": 20.1, "lowest_plasma_frequency_eV": 2.91, "highest_plasma_frequency_eV": 4.6, "resistivity_times_mean_free_path_along_best_axis_1e-16_ohm_m2": 16.7, "resistivity_times_mean_free_path_along_worst_axis_1e-16_ohm_m2": 33.5, "spin_polarisation_of_current_percent": 0}, "ground_state": {"method": "r²SCAN", "program": "dft", "energy_above_hull_meV_per_atom": 89, "magnetic_order": "ferromagnetic", "kind_of_order_is_decided_in_this_method": false}, "notes_on_the_results": {"notes": ["The plasma frequency is 4.60 eV in the ab plane and 2.91 along c, with a root mean square of 4.12.", "The resistivity times λ is 16.7 × 10⁻¹⁶ Ω m² in the ab plane and 33.5 along c, with a harmonic mean of 20.1.", "The mean plasma frequency is 2.91 eV for the majority spin and 2.91 eV for the minority spin, which add in squares. In these sums the two spins have 0.17 and 0.18 states per eV and atom, with root-mean-square velocities of 6.43 and 6.30 × 10⁵ m/s. With one relaxation time, the current's spin polarisation is 0%.", "The remaining notes are on the crystal's structure and ground state.", "Another structure of this formula, one from the Materials Project in space group Amm2, lies 21 meV per atom below the crystal.", "The magnetic order is undecided, since the lowest states are too close to rank with confidence. DFT often gives a metal weak moments that the real one lacks, so this one's may not be real."]}, "run_times": {"this_property": ["r²SCAN single point with band energies, 9 runs (16 atoms, 756 k-points, spin-polarised): from 50 s (bands at 135 k-points) to 3.4 min (bands at 850 k-points) on 16 vCPUs, summing to 16 min.", "BoltzTraP2, band interpolation and Boltzmann transport, 5 runs (16 atoms, 18 bands): from 5 s (30 irreducible k-points) to 12 s (850 irreducible k-points) on 4 vCPUs (AMD EPYC), summing to 35 s.", "Together these used 4.3 vCPU-hours."]}}